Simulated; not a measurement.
{"formula": "SrPb2SnCl8", "space_group": "Pmmm", "property": "refractive index and optical absorption", "method": {"name": "r²SCAN+rVV10 by independent particles, moved to HSE06's gap, without excitons, local fields, phonons or spin–orbit coupling", "program": "dft", "known_error": "In our tests on 54 crystals with direct gaps over 1.2 eV, it missed the refractive index measured below the gap by 3% on average, while Abbe numbers were about a quarter too high, and absorption near the edge was often only half the measured."}, "notes": ["If p, d or f levels of Pb form a band edge, spin–orbit coupling mixes them, which can brighten a weak or forbidden transition, though not one that parity forbids.", "The onsets share the error of HSE06's gap. In our tests on ten halides of Tl or Pb, HSE06 without spin–orbit coupling missed the measured gap by 0.3 eV on average, either way.", "In our tests on five halides of Tl or Pb, HSE06's gap with the coupling was 0.4 to 1.0 eV narrower than the measured one.", "Coordinates of k are in the reciprocal axes of the conventional cell.", "The remaining notes are on the crystal's structure and ground state.", "Without spin–orbit coupling, the gap in r²SCAN+rVV10 of a halide of Tl or Pb is typically about 10% too narrow.", "With spin–orbit coupling a gap in r²SCAN+rVV10 is usually too narrow, so it needn't be nearer the real one than the gap without."], "caution": "Some of these results are doubtful; see the notes after them.", "structure": {"cell": {"a": 4.911, "b": 6.935, "c": 9.788}, "sites": [["Sr", "1a", 0, 0, 0], ["Pb", "2t", 0.5, 0.5, 0.2513], ["Sn", "1c", 0, 0, 0.5], ["Cl", "2o", 0.5, 0.2494, 0], ["Cl", "2p", 0.5, 0.2463, 0.5], ["Cl", "4u", 0, 0.2484, 0.2521]], "relaxed_in": "r²SCAN+rVV10", "starting_structure": "a calculated one from the Alexandria database"}, "values": {"refractive_index_at_long_wavelengths": 2.03, "electronic_permittivity": 4.13, "refractive_index_at_589_nm": 2.1, "refractive_index_at_589_nm_by_polarisation": {"along a": 2.09, "along b": 2.1, "along c": 2.1}, "birefringence_at_long_wavelengths": 0.004, "birefringence_at_589_nm": 0.005, "abbe_number": 22, "onset_of_direct_absorption_at_1_per_μm_eV": 4.66, "onset_above_band_gap_eV": 0.73, "onset_of_direct_absorption_at_10_per_μm_eV": 4.79, "direct_absorption_at_589_nm_per_μm": 0, "efficiency_of_an_ideal_solar_cell_0.5_μm_thick_by_direct_absorption_percent": 0.0}, "ground_state": {"method": "r²SCAN+rVV10", "program": "dft", "energy_above_hull_meV_per_atom": 39, "magnetic_order": "none"}, "notes_on_the_results": {"notes": ["Every transition is moved up by 0.63 eV, which makes the least direct gap 4.26 eV, as in HSE06. The band gap in HSE06 is 3.92 eV, and without phonons nothing is absorbed between the two.", "The transition across r²SCAN+rVV10's least direct gap, at the zone-boundary point k = (0, 0.5, 0), is forbidden or nearly so: its Kane energy 2|p|²/m is under 0.01 eV. The first transition at that point whose mean Kane energy is 1 eV or more lies 0.59 eV higher.", "Direct absorption that is under 1 per μm, but can still matter in a thick piece, begins at the least direct gap of 4.26 eV.", "The polarisations' onsets lie close together: their spread, from where one reaches 1 per μm to where all do, is 0.06 eV.", "Up to 11 eV, the mean ε₂, smoothed by 0.1 eV, has peaks of 8.8 at 6.3 eV, 7.5 at 7.2 eV and 2.6 at 10.0 eV.", "Spin–orbit coupling, which is left out, narrows the least direct gap by 0.48 eV, and may move the onsets by as much.", "The remaining notes are on the crystal's structure and ground state.", "The crystal's relaxation moved far from the starting structure.", "The crystal's relaxation began in space group P2/m with 12 atoms in the primitive cell, and ended within 0.03 Å of the higher symmetry of space group Pmmm."]}, "run_times": {"this_property": ["HSE06 single point with band energies (12 atoms, 16 k-points, bands at 6 k-points): 28 s on 16 vCPUs (Intel Xeon).", "r²SCAN+rVV10 single point with independent-particle optics (12 atoms, 48 k-points, 24-point k-mesh for the optics, 119 bands, k·p interpolation between the k-points): 1.8 min on 4 vCPUs (Intel Xeon).", "r²SCAN+rVV10 single point with independent-particle optics (12 atoms, 48 k-points, 1 k-point for the optics, 35 empty bands): 47 s on 4 vCPUs (Intel Xeon).", "Together these used 18 vCPU-minutes."]}}